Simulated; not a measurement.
{"formula": "C16H16Ag2F6N2O6S4", "space_group": "P-1", "property": "band gap", "method": {"name": "HSE06, without phonons or spin–orbit coupling, but for the values that name the coupling", "program": "dft", "known_error": "In our tests on 80 compounds of Cu or Ag, HSE06 missed the measured gap by 0.35 eV on average, and was usually too narrow."}, "notes": ["Coordinates of k are in the reciprocal axes of the conventional cell."], "structure": {"cell": {"a": 5.611, "b": 9.755, "c": 10.908, "alpha": 93.4, "beta": 96.98, "gamma": 105.44}, "sites": [["Ag", "2i", 0.1016, 0.4287, 0.4133], ["C", "2i", 0.0057, 0.0789, 0.5104], ["C", "2i", 0.0368, 0.2656, 0.9244], ["C", "2i", 0.1167, 0.3442, 0.7263], ["C", "2i", 0.1398, 0.6582, 0.0765], ["C", "2i", 0.1687, 0.2672, 0.8248], ["C", "2i", 0.1754, 0.5819, 0.1767], ["C", "2i", 0.2689, 0.1663, 0.5629], ["C", "2i", 0.4623, 0.0896, 0.1839], ["O", "2i", 0.2115, 0.2551, 0.2669], ["O", "2i", 0.3575, 0.7096, 0.6359], ["O", "2i", 0.4433, 0.6386, 0.8455], ["N", "2i", 0.0517, 0.5813, 0.2748], ["H", "2i", 0.0735, 0.2073, 1.0026], ["H", "2i", 0.052, 0.8816, 0.577], ["H", "2i", 0.1241, 0.9075, 0.4257], ["H", "2i", 0.2449, 0.6549, 0], ["H", "2i", 0.3114, 0.2113, 0.8247], ["H", "2i", 0.3064, 0.5177, 0.1794], ["H", "2i", 0.3408, 0.1263, 0.6468], ["H", "2i", 0.3998, 0.1686, 0.4963], ["S", "2i", 0.294, 0.3545, 0.6004], ["S", "2i", 0.4701, 0.2702, 0.2489], ["F", "2i", 0.3082, 0.9187, 0.8288], ["F", "2i", 0.3206, 0.0552, 0.0727], ["F", "2i", 0.3668, -0.0083, 0.2594]], "relaxed_in": "r²SCAN+rVV10", "starting_structure": "a measured one from the Crystallography Open Database"}, "values": {"band_gap_eV": 3.92, "gap_type": "direct", "valence_top_at": "zone-boundary point k = (0.5, −0.5, 0)", "conduction_bottom_at": "zone-boundary point k = (0.5, −0.5, 0)", "least_direct_gap_eV": 3.92, "band_gap_with_spin_orbit_eV": 3.9}, "ground_state": {"method": "r²SCAN+rVV10", "program": "dft", "energy_above_hull_meV_per_atom": 287, "band_gap_eV": 2.88, "magnetic_order": "none"}, "notes_on_the_results": {"notes": ["The gap with spin–orbit coupling is HSE06's, less the 0.02 eV that the coupling takes from the gap in r²SCAN on this structure.", "The remaining notes are on the crystal's structure and ground state.", "Its volume ends 6% smaller than in the measured structure from which it began. The calculation leaves out thermal and zero-point expansion."]}, "run_times": {"this_property": ["HSE06 single point with band energies (52 atoms, 16 k-points, bands at 4 k-points): 41 s on 32 vCPUs (AMD EPYC).", "r²SCAN single point, 2 runs (52 atoms): 12 s (16 k-points) and 28 s (84 k-points) on 16 vCPUs (AMD EPYC).", "r²SCAN single point with band energies, 3 runs (52 atoms, 16 k-points): from 16 s (bands at 15 k-points) to 35 s (bands at 82 k-points) on 16 vCPUs (AMD EPYC), summing to 73 s.", "r²SCAN+SOC single point with band energies (52 atoms, 16 k-points, with a search for the band edges over many further k-points): 36 s on 16 vCPUs (AMD EPYC).", "Together these used 62 vCPU-minutes.", "Of these, the runs added for a study of the band edges with spin–orbit coupling (methods run: r²SCAN, r²SCAN+SOC) used 40 vCPU-minutes.", "A calculation may also rest on runs that weren't added for it."]}}